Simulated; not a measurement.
{"formula": "AgPdF6", "space_group": "Cc", "property": "refractive index and optical absorption", "method": {"name": "r²SCAN by independent particles, moved to HSE06's gap, without excitons, local fields, phonons or spin–orbit coupling", "program": "dft", "known_error": "We have no test on magnets, and in our tests on 54 other crystals with direct gaps over 1.2 eV, it missed the refractive index measured below the gap by 3% on average."}, "notes": ["The onsets share the error of HSE06's gap. We have no test on such magnets, and in our tests on 44 magnetic insulators of 3d metals HSE06 missed the measured gap by 0.7 eV on average.", "Coordinates of k are in the reciprocal axes of the conventional cell.", "The remaining notes are on the crystal's structure and ground state.", "r²SCAN can choose the wrong magnetic order, or give one to a crystal that really has none."], "caution": "Some of these results are doubtful; see the notes after them.", "structure": {"cell": {"a": 4.99, "b": 8.648, "c": 9.748, "beta": 91.53}, "sites": [["Ag", "4a", 0, 0.1644, 0], ["Pd", "4a", 0.0135, 0.4749, 0.7493], ["F", "4a", 0.1587, 0.3635, 0.3655], ["F", "4a", 0.1859, 0.3195, 0.8665], ["F", "4a", 0.2114, 0.0308, 0.3622], ["F", "4a", 0.3293, 0.49, 0.6359], ["F", "4a", 0.3522, 0.1274, 0.6348], ["F", "4a", 0.362, 0.1817, 0.1306]], "relaxed_in": "r²SCAN", "starting_structure": "a calculated one from the Alexandria database"}, "values": {"refractive_index_at_long_wavelengths": 2.07, "electronic_permittivity": 4.28, "refractive_index_at_589_nm": 2.29, "refractive_index_at_589_nm_by_polarisation": {"at 12° from a": 2.24, "along b": 2.27, "at 14° from c": 2.36}, "birefringence_at_long_wavelengths": 0.104, "birefringence_at_589_nm": 0.124, "abbe_number": null, "onset_of_direct_absorption_at_1_per_μm_eV": 2.39, "onset_above_band_gap_eV": 0.02, "onset_of_direct_absorption_at_10_per_μm_eV": 2.49, "direct_absorption_at_589_nm_per_μm": 0, "efficiency_of_an_ideal_solar_cell_0.5_μm_thick_by_direct_absorption_percent": 13.3}, "ground_state": {"method": "r²SCAN", "program": "dft", "energy_above_hull_meV_per_atom": 0, "magnetic_order": "ferromagnetic"}, "notes_on_the_results": {"notes": ["Every transition is moved up by 1.66 eV, which makes the least direct gap 2.38 eV, as in HSE06. That is also its band gap.", "The transition across r²SCAN's least direct gap, at a point near k = (0, 0.45, 0), is weak: its Kane energy 2|p|²/m is 0.01 eV, as a mean over polarisations. No transition at that point up to 3.0 eV higher has a mean Kane energy of 1 eV.", "The polarisations' onsets lie close together: their spread, from where one reaches 1 per μm to where all do, is 0.04 eV.", "Up to 9 eV, the mean ε₂, smoothed by 0.1 eV, has 5 peaks, of which the lowest in energy and the most prominent are 1.4 at 2.5 eV, 3.8 at 3.1 eV, 7.3 at 4.3 eV and 3.8 at 8.0 eV.", "The mean index rises by 0.0649 from 656 to 486 nm, for an Abbe number of 19.9, which doesn't count, since the crystal absorbs at or near those wavelengths.", "Sunlight (AM1.5G) offers 7.8 mA/cm² above the band gap of 2.38 eV, of which a film 500 nm thick on a mirror, with no reflection at its front, absorbs 7.0. With only the radiative loss of a perfect absorber with that gap, a film's efficiency would be 13.3%. That is as uncertain as the absorption near the edge.", "The shift exceeds the gap that it corrects, so the strength of the absorption near the edge is uncertain. Where that absorption is strong, the index is uncertain too, even at long wavelengths. In a magnet one shift for all transitions is crude, and those within an ion's own shell, which colour many such crystals, are missing.", "The remaining notes are on the crystal's structure and ground state.", "The crystal's relaxation began in space group P-31c with 16 atoms in the primitive cell, and didn't keep that symmetry.", "Without a U, the gap in r²SCAN of a compound with moments on an open d shell can be several times too narrow."]}, "run_times": {"this_property": ["HSE06 single point with band energies (16 atoms, 45 k-points, bands at 11 k-points, spin-polarised): 2.5 min on 16 vCPUs (Intel Xeon).", "r²SCAN single point with independent-particle optics (16 atoms, 240 k-points, 120-point k-mesh for the optics, 137 bands, k·p interpolation between the k-points, spin-polarised): 65 s on 16 vCPUs (AMD EPYC).", "r²SCAN single point with independent-particle optics (16 atoms, 240 k-points, 1 k-point for the optics, 31 empty bands, spin-polarised): 61 s on 16 vCPUs (AMD EPYC).", "Together these used 73 vCPU-minutes."]}}